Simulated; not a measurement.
{"formula": "Y11Sn10", "space_group": "I4/mmm", "property": "vacancy", "of": {"defect": "Sn vacancy", "site": ["Sn", "8h", 0.3721, 0.3721, 0], "charge": 0}, "method": {"name": "r²SCAN supercell, relaxed in a fixed cell", "program": "dft", "known_error": "In 25 pure metals the vacancy's energy was 0.3 eV from the measured one on average and up to 1.1 eV off; no alloy or metallic compound was checked, and of magnetic compounds only two oxides, whose O vacancies were 0.3 and 0.9 eV too high."}, "notes": ["It is in a supercell of 84 atoms that repeats every 11.6 Å.", "Its cell was run without spin, so no moment was looked for.", "In the compound the chemical potential of Sn is at most its element's, and wherever it is lower, the vacancy costs less by as much.", "An element's sites are numbered in the order in which the structure lists them.", "The values leave out spin–orbit coupling."], "structure": {"cell": {"a": 11.625, "c": 17.149}, "sites": [["Y", "4e", 0, 0, 0.3366], ["Y", "8h", 0.175, 0.175, 0], ["Y", "16n", 0, 0.2517, 0.1891], ["Y", "16n", 0, 0.3296, 0.3986], ["Sn", "4d", 0, 0.5, 0.25], ["Sn", "4e", 0, 0, 0.1148], ["Sn", "8h", 0.3721, 0.3721, 0], ["Sn", "8i", 0.3554, 0, 0], ["Sn", "16m", 0.2062, 0.2062, 0.3231]], "relaxed_in": "r²SCAN", "starting_structure": "a calculated one from the Materials Project"}, "values": {"formation_energy_with_its_atom_put_in_its_element_eV": 0.87, "the_same_with_no_atom_moved_eV": 1.08, "element_as": "grey Sn (space group Fd-3m)", "change_of_net_moment_muB": null}, "ground_state": {"method": "r²SCAN", "program": "dft", "energy_above_hull_meV_per_atom": 5, "magnetic_order": "none"}, "notes_on_the_results": {"notes": ["Of the sites that DFT relaxed, the cheapest is Sn3.", "Relaxing moves the nearest atoms: 4 Sn by 0.12 Å inwards on average; 7 Y by between 0.05 Å inwards and 0.06 Å outwards.", "A learned potential (PET-OMat) gave DFT its first guesses, and found no other low minimum by pushing the atoms around this vacancy. Also relaxed: Sn5, 0.99 eV higher (its largest move is Sn's 1.44 Å and its shortest new contact is Sn–Y at 3.50 Å); Sn4, 1.14 eV higher (its largest move is Y's 0.32 Å). That comparison is only on the relaxation's coarser k-points. Further sites were relaxed only with that potential, which puts Sn1 and Sn2 higher, though it can misrank them."]}, "run_times": {"this_property": ["The learned potential PET-OMat, relaxations of a supercell with a vacancy (83 atoms, 5 defect positions): 46 s on 16 vCPUs (AMD EPYC).", "r²SCAN relaxation in a fixed cell, 6 runs (8 k-points): from 68 s (83 atoms, 5 steps) to 2.9 min (83 atoms, 7 steps) on 16 vCPUs (Intel Xeon), summing to 11 min.", "r²SCAN single point, 5 runs: from 35 s (42 atoms, 128 k-points) to 3.3 min (83 atoms, 64 k-points) on 16 vCPUs (Intel Xeon), summing to 6.3 min.", "r²SCAN single point (42 atoms, 16 k-points): 27 s on 4 vCPUs (Intel Xeon).", "Together these used 4.8 vCPU-hours.", "Its runs, timed or not, include those on the perfect crystal, but not any shared ones behind its element's energy."]}}